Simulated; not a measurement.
{"formula": "Sc2Rh4InGa", "space_group": "P4/mmm", "property": "orbital make-up of the electronic states", "method": {"name": "r²SCAN, with Löwdin's projections of the states", "program": "our DFT code", "known_error": "In our tests on 61 crystals, our DFT code and VASP agreed within 0.05 eV on a centre and 1 point on a share nine times in ten, but another choice of orbitals often changes a share by 10 to 60% of itself, and typically moves a centre by 0.1 eV, or by 0.3 for an early metal's d and 0.7 for a metal's p."}, "notes": ["Our DFT code projects the states on free atoms' orbitals, made orthogonal by Löwdin's method, and our own script averages over energy, so counts and shares are approximate.", "A shell's centre is the mean energy of the middle 80% of its filled states, over all its element's atoms, and its marks are the means around their 10% and 90% points. Its count includes its share of the bonds, so a formally empty shell has one too.", "Energies are from the Fermi level, and states are counted down to −12 eV, or −17 for Sc 3d, In 5s, In 5p, Ga 4s and Ga 4p. A shell may have gaps between its marks, so its centre is a mean and needn't be a level. Weight in a distant band can pull a mark far out, and the centre too.", "Densities of states are of both spins, and are converged to about 5%, except beside narrow peaks and in dips. Those at the Fermi level are averaged over about 0.1 eV, so beside a steep edge they take in its tail.", "The rest of the states lies in shells that aren't named, such as most elements' outer s, or in no orbital, as between the atoms. Most metals' empty p shells aren't projected on, so their neighbours' counts and shares take in part of that weight.", "The d shell of Sc is wide enough to take in part of the neighbours' states, so its weight in the filled states and at the Fermi level can be too high.", "These states are calculated without spin–orbit coupling, which would split In 5p."], "values": {"filled_shells": {"Sc 3d": {"electrons_per_atom": 1.8, "centre_eV": -2.89, "lower_mark_eV": -5.6, "upper_mark_eV": -0.8}, "Rh 4d": {"electrons_per_atom": 8.4, "centre_eV": -2.85, "lower_mark_eV": -4.4, "upper_mark_eV": -1.6}, "In 5s": {"electrons_per_atom": 1.1, "centre_eV": -6.77, "lower_mark_eV": -8.0, "upper_mark_eV": -1.8}, "In 5p": {"electrons_per_atom": 2.2, "centre_eV": -3.58, "lower_mark_eV": -5.3, "upper_mark_eV": -1.0}, "Ga 4s": {"electrons_per_atom": 1.2, "centre_eV": -7.33, "lower_mark_eV": -8.5, "upper_mark_eV": -2.3}, "Ga 4p": {"electrons_per_atom": 2.2, "centre_eV": -3.68, "lower_mark_eV": -5.2, "upper_mark_eV": -1.1}}, "states_at_the_fermi_level_per_eV_per_atom": 0.14, "mean_states_per_eV_per_atom_in_ranges_from_the_fermi_level": {"−1.5 to 0 eV": 0.37, "−0.3 to 0 eV": 0.11, "0 to 0.3 eV": 0.26, "0 to 1.5 eV": 0.54}, "shares_at_the_fermi_level_percent": {"Rh 4d": 38, "Sc 3d": 27, "In 5p": 15, "Ga 4p": 12, "the rest": 7}, "states_at_the_fermi_level_per_eV_per_atom_of_its_element": {"Sc 3d": 0.16, "Rh 4d": 0.11, "In 5s": 0.004, "In 5p": 0.17, "Ga 4s": 0.004, "Ga 4p": 0.13}}, "structure": {"cell": {"a": 4.441, "c": 6.308}, "sites": [["Sc", "1a", 0, 0, 0], ["Sc", "1d", 0.5, 0.5, 0.5], ["Rh", "4i", 0, 0.5, 0.2405], ["In", "1b", 0, 0, 0.5], ["Ga", "1c", 0.5, 0.5, 0]], "relaxed_in": "r²SCAN", "starting_structure": "a calculated one from the Open Quantum Materials Database"}, "ground_state": {"method": "r²SCAN", "program": "our DFT code", "energy_above_hull_meV_per_atom": 10, "magnetic_order": "none"}, "notes_on_the_results": {"notes": ["Within 1.5 eV of the Fermi level the density of states, per eV and atom and averaged over about 0.1 eV, is highest (0.99) at the lower end of that range. Within 1.5 eV of the Fermi level it is lowest (0.099) at −0.25 eV."]}, "run_times": {"this_property": ["Our DFT code, r²SCAN single point with density of states (8 atoms, 384 k-points, 2,475-point k-mesh for the density of states): 15 s on 16 vCPUs (AMD EPYC)."]}}